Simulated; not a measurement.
{"formula": "NiPdSi2", "space_group": "P2_1/m", "property": "core-level shift in X-ray photoemission", "of": {"line": "Ni 2p", "reference": "NiAl, in space group 221"}, "method": {"name": "r²SCAN without spin–orbit coupling, with a core electron lifted to the Fermi level on one atom in a supercell of 32 atoms, and the valence electrons relaxed (ΔSCF). Our own script subtracts the reference crystal's result", "program": "VASP 6.6.1", "known_error": "In our tests on 43 lines of metals it missed the measured shifts by 0.3 eV on average, and Pd's and Pt's in intermetallics were about 0.6 too high."}, "notes": ["A positive shift is a higher binding energy than the reference's. The initial-state part is from the level's depth in the ground state, and the screening part is positive where the hole is screened less well than in the reference. Satellites, vibrations and surfaces are left out.", "The level's depth is from the crystal's own cell, and the screening part from two runs of the supercell with the same settings, with the hole and without. There the hole's atom is a species of its own, and the others may have softer PAW files.", "The reference was calculated at its measured structure."], "caution": "The crystal's structure or ground state is in some doubt; see the notes after the results.", "values": {"binding_energy_from_the_fermi_level_eV": 853.42, "binding_energy_shift_eV": 0.62, "initial_state_part_eV": 0.69, "screening_part_eV": -0.07, "counted_from": "the Fermi level", "reference_counted_from": "the Fermi level"}, "structure": {"cell": {"a": 5.359, "b": 3.41, "c": 5.86, "beta": 90.45}, "sites": [["Ni", "2e", 0.0071, 0.25, 0.3098], ["Pd", "2e", 0.5031, 0.25, 0.1958], ["Si", "2e", 0.1587, 0.25, 0.9208], ["Si", "2e", 0.704, 0.25, 0.578]], "relaxed_in": "r²SCAN", "starting_structure": "an ordered model of a disordered alloy, made by putting other elements into a structure from the Materials Project or the Crystallography Open Database and relaxing it with the learned potential PET-OMat"}, "ground_state": {"method": "r²SCAN", "program": "our DFT code", "energy_above_hull_meV_per_atom": 38, "magnetic_order": "none"}, "notes_on_the_results": {"notes": ["The remaining notes are on the crystal's structure and ground state.", "Another structure of this formula, one from the Materials Project in space group Pmc2_1, lies 9 meV per atom below the crystal."]}, "run_times": {"this_property": ["VASP, r²SCAN ground state with its core levels, 2 runs: 33 s (2 atoms, 8,788 k-points) and 3.7 min (8 atoms, 800 k-points) on 16 vCPUs.", "VASP, r²SCAN ΔSCF core-level binding energy from a ground state and a core-hole run, 2 runs (32 atoms): 3.7 min (4×4×4 k-mesh) and 7.5 min (60 k-points) on 16 vCPUs.", "Together these used 4.1 vCPU-hours.", "Its runs, timed or not, include those on its reference."]}}